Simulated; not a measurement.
{"formula": "ZnBeSe2", "space_group": "Cm", "property": "surface energy and band edges", "of": {"face": "(1 1 -3)", "terminations": ["Se, with ZnBeSe at 0.15 Å beneath it as cut", "ZnBeSe, with Se at 0.15 Å beneath it as cut"]}, "method": {"name": "r²SCAN on a slab, with HSE06 for the band edges that are marked so", "program": "dft", "known_error": "In our tests on ten faces, ionisation energies were on average 0.4 eV off in HSE06 and 0.8 in r²SCAN, and up to 1.1 and 1.7 too low (MgO), and seven faces' affinities 0.3 and 0.4 eV off on average, and up to 0.9 and 1.2; the surface energy is untested."}, "notes": ["The cut breaks 4.8 Be–Se (2.23 to 2.28 Å) and 4.8 Zn–Se (2.42 to 2.45 Å) bonds per nm², for the two new faces together.", "The slab's two sides differ, so its energy and stress are their means, and any pair of numbers is in the order of the terminations.", "The slab is bare and stoichiometric. A learned potential (PET-OMat) chose its cut and starting positions, from which r²SCAN relaxed it, with its middle held. A reconstruction may have been missed.", "The remaining notes are on the crystal's structure and ground state.", "The gap in r²SCAN is typically 20 to 30% too narrow, by our tests."], "values": {"mean_surface_energy_J_per_m2": 0.46, "ionisation_energy_eV": [6.01, 5.86], "electron_affinity_eV": [3.01, 2.85], "ionisation_energy_hse06_eV": [6.34, 6.17], "electron_affinity_hse06_eV": [2.84, 2.67], "mean_tensile_surface_stress_averaged_over_directions_N_per_m": 0.4, "outer_atoms_move_out_from_slab_middle_A": [{"Se": 0.19}, {"Be": -0.5, "Zn": -0.42, "Se": 0.07}]}, "structure": {"cell": {"a": 12.651, "b": 3.815, "c": 6.663, "beta": 99.62}, "sites": [["Zn", "2a", 0, 0, 0], ["Zn", "2a", 0.244, 0, 0.7361], ["Be", "2a", 0.4933, 0, 0.4861], ["Be", "2a", 0.7489, 0, 0.2486], ["Se", "2a", 0.1955, 0, 0.0757], ["Se", "2a", 0.4391, 0, 0.7872], ["Se", "2a", 0.6731, 0, 0.5305], ["Se", "2a", 0.9292, 0, 0.3205]], "relaxed_in": "r²SCAN", "starting_structure": "a calculated one from the Alexandria database", "slab": {"atoms": 72, "thickness_A": 17.3, "surface_cell": {"a": 6.61, "b": 12.7, "gamma": 79.9}}}, "ground_state": {"method": "r²SCAN", "program": "dft", "energy_above_hull_meV_per_atom": 19, "magnetic_order": "none"}, "run_times": {"this_property": ["The learned potential PET-OMat, first guess at the structure, which DFT may not use (8 atoms): 11 s on 4 vCPUs (AMD EPYC).", "The learned potential PET-OMat, screening and relaxations of candidate slabs, 3 runs (at most 128 atoms): from 64 s (1 face) to 3.0 min (15 faces) on 16 vCPUs (Intel Xeon), summing to 5.2 min.", "r²SCAN relaxation in a fixed cell, 6 runs (cell with vacuum): from 25 s (48 atoms, 6 k-points, 4 steps) to 55 s (72 atoms, 6 k-points, 4 steps) on 16 vCPUs (AMD EPYC), summing to 4.1 min.", "r²SCAN single point, 8 runs (cell with vacuum): from 16 s (48 atoms, 6 k-points) to 51 s (72 atoms, 8 k-points) on 16 vCPUs (AMD EPYC), summing to 4.9 min.", "r²SCAN single point, 6 runs: from 14 s (8 atoms, 104 k-points) to 48 s (48 atoms, 4 k-points, cell with vacuum) on 4 vCPUs, summing to 2.8 min.", "r²SCAN single point with band energies, 3 runs (72 atoms, cell with vacuum): from 1.8 min to 2.3 min (both of those: 8 k-points, bands at 17 k-points) on 16 vCPUs (AMD EPYC), summing to 5.9 min.", "r²SCAN single point with band energies, 2 runs (8 atoms, bands at 1 k-point): 7 s (36 k-points) and 8 s (48 k-points) on 4 vCPUs (AMD EPYC).", "HSE06 single point with band energies (8 atoms, 36 k-points, bands at 1 k-point): 12 s on 16 vCPUs (AMD EPYC).", "HSE06 single point, 3 runs (48 atoms, cell with vacuum): from 45 s (2 k-points) to 2.0 min (4 k-points) on 16 vCPUs (AMD EPYC), summing to 3.6 min.", "Together these used 6.6 vCPU-hours.", "These runs were for 3 cuts of its faces together."]}}